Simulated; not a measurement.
{"formula": "Cs2PdPu3O12", "space_group": "R-3", "property": "magnetic ground state among collinear orders", "method": {"name": "r²SCAN+U (U = 1 eV on Pu)", "program": "dft", "known_error": "Our tests don't give its error for the magnetic order of a compound of Np or Pu, and it can choose the wrong order, or give one to a crystal that really has none."}, "notes": ["The moments are spins alone, and a site's is that within a sphere whose radius is about 0.4 of its atom's shortest bond.", "A label such as O2 counts that element's sites, in the structure's order.", "The values with spin–orbit coupling rest on a further run, with no atom moved and the spins started along c. All the others leave it out. A small change in an actinide's spin doesn't show that the coupling matters little.", "The moments on plutonium are the spins alone, without the orbital moment, which opposes the spin and is usually as large or larger. The real moments on plutonium, and their order, may be quite different, or they may vanish.", "With spin–orbit coupling a gap in r²SCAN+U is usually too narrow, so it needn't be nearer the real one than the gap without."], "caution": "Some of these results are doubtful; see the notes after them.", "structure": {"cell": {"a": 7.893, "c": 17.789}, "sites": [["Cs", "6c", 0, 0, 0.37], ["Pd", "3a", 0, 0, 0], ["Pu", "9d", 0.5, 0, 0.5], ["O", "18f", 0.0801, 0.514, 0.8593], ["O", "18f", 0.0893, 0.5437, 0.6063]], "relaxed_in": "r²SCAN+U (U = 1 eV on Pu)", "starting_structure": "a calculated one from the Alexandria database"}, "values": {"magnetic_order": "ferromagnetic", "kind_of_order_is_decided_in_this_method": true, "net_moment_μB_per_formula_unit": 6.0, "magnetisation_T": 0.22, "site_moments_μB": {"Pd": 0.05, "Pu": 1.97, "O2": -0.11, "O1": -0.12}, "with_spin_orbit": {"sizes_of_spin_moments_μB": {"Pu": 1.82}, "net_spin_moment_μB_per_formula_unit": 5.7}, "without_it_on_the_same_k_points": {"sizes_of_spin_moments_μB": {"Pu": 1.97}, "net_spin_moment_μB_per_formula_unit": 6.0}, "list_of_orders": [{"order": "parallel spins", "energy_meV_per_magnetic_atom": 0}, {"order": "spins opposed in none of the Pu–Pu pairs at 3.95 Å and half at 6.35 Å", "energy_meV_per_magnetic_atom": 3.0}, {"order": "spins opposed in none of the Pu–Pu pairs at 3.95 Å and all at 6.35 Å", "energy_meV_per_magnetic_atom": 5.5}, {"order": "spins opposed in 1/3 of the Pu–Pu pairs at 3.95 Å and 1/3 at 6.35 Å", "energy_meV_per_magnetic_atom": 6.8}]}, "ground_state": {"method": "r²SCAN+U", "program": "dft", "energy_above_hull_meV_per_atom": 65}, "notes_on_the_results": {"notes": ["By their coarse meshes of k-points, the list's energies can be several meV off.", "The crystal's relaxation began in space group R-3m with 18 atoms in the primitive cell, and didn't keep that symmetry.", "This is the lowest state found from eight collinear starts. The list's distances and energies, per Pu, are from rougher runs with fewer k-points, on the structure relaxed from parallel spins. With the full k-points, and relaxed only where that promised a gain, the best other state of short period (spins opposed in none of the pairs at 3.95 Å and all at 6.35 Å) lies 5.5 meV per Pu higher. An order that turns over less often, as with two layers up and two down, or unevenly, as with one spin in four, lies closer to parallel spins, at +2.9 meV per Pu with the full k-points, but isn't counted as the best other state. The list leaves out further states, from +9.4 up.", "The electrons with a U may settle in several states, and this is the lowest that a search found in this cell. The orbitals with a U have less symmetry than the starting structure, and the atoms were free to follow. An order of f orbitals can distort a crystal far more here than it really does. A run that starts from free atoms' orbitals, with high parallel spins, ends instead in a metal. That lies 11 meV per atom above the lowest state that a search of the orbitals finds, with both on a starting guess that a learned potential had relaxed and DFT hadn't."]}}